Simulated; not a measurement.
{"formula": "NaAuPaTe3", "space_group": "P2_1/m", "property": "effective masses", "method": {"name": "r²SCAN+rVV10 without spin–orbit coupling or phonons, as the bare bands' conductivity masses, averaged over each edge's carriers at 300 K", "program": "The DFT code and BoltzTraP2 26.3.1", "known_error": "We have no test on magnets or on bands as narrow as its holes', whose masses depend strongly on the functional, and whose real carriers often hop as small polarons."}, "notes": ["A carrier's mass is the harmonic mean over directions.", "The distance to the next band is the least at one k-point, among the states within 0.1 eV of the edge.", "The masses are averaged over magnetic domains.", "The moments are held in their order, which a real crystal may have lost at 300 K. Another order, even of nearly the same energy, can halve or double a heavy mass.", "Values are capped at 50 mₑ. A heavier mass is only rough, and the interpolation's noise can make it far too light.", "In reality an actinide's 5f bands are much changed by spin–orbit coupling and by correlation, which are left out, so the figures for any edge that is made of them are only a rough guide.", "The remaining notes are on the crystal's structure and ground state.", "Few compounds of Pa have been made, so a missing competing phase is likelier than usual.", "A partly filled 5f shell has several states in r²SCAN, and a calculation can end in one that is up to 0.1 eV per atom above the lowest, with another gap and another ranking of the magnetic orders.", "The ground state's band edges weren't searched for again with spin–orbit coupling, so its gap with that may be too wide. The ground state's two gaps alone don't show whether spin–orbit coupling has inverted the bands.", "Without spin–orbit coupling, a narrow gap in r²SCAN+rVV10 of a compound of Sb, Te, Hg or Tl can be too wide as well as too narrow.", "With spin–orbit coupling a gap in r²SCAN+rVV10 is usually too narrow, unless the bands are inverted, so it needn't be nearer the real one than the gap without.", "r²SCAN+rVV10 can choose the wrong magnetic order, or give one to a crystal that really has none."], "caution": "Some of these results are doubtful; see the notes after them.", "values": {"electron_mass_mₑ": 1.0, "electron_masses_by_direction_mₑ": {"normal to the bc plane": 0.56, "along b": 1.7, "along c": 1.9}, "electron_density_of_states_mass_mₑ": 0.96, "effective_density_of_conduction_states_at_300_K_per_cm3": 2.4e+19, "distance_to_the_next_conduction_band_of_its_spin_eV": 0.01, "hole_mass_mₑ": 27, "hole_masses_by_direction_mₑ": {"at 4° from [101]": 12, "along b": 46, "at 9° from [10−1]": "over 50"}, "hole_density_of_states_mass_mₑ": 14, "effective_density_of_valence_states_at_300_K_per_cm3": 1.3e+21, "distance_to_the_next_valence_band_of_its_spin_eV": 0.0}, "structure": {"cell": {"a": 8.424, "b": 4.361, "c": 10.355, "beta": 105.64}, "sites": [["Na", "2e", 0.2274, 0.25, 0.2884], ["Au", "2e", 0.1012, 0.25, 0.5893], ["Pa", "2e", 0.6896, 0.25, 0.1753], ["Te", "2e", 0.062, 0.25, 0.8465], ["Te", "2e", 0.5835, 0.25, 0.8574], ["Te", "2e", 0.722, 0.25, 0.4731]], "relaxed_in": "r²SCAN+rVV10", "starting_structure": "a calculated one from the Alexandria database"}, "ground_state": {"method": "r²SCAN+rVV10", "program": "dft", "energy_above_hull_meV_per_atom": 42, "magnetic_order": "antiferromagnetic"}, "notes_on_the_results": {"notes": ["Holes: 12.4 mₑ at 4° from [101], 46.1 along b and 130 at 9° from [10−1], with a harmonic mean of 27.2. Their density-of-states mass, with all bands and valleys, is 14.2 mₑ. At the edge's own wavevector, the next band of its spin lies 0.11 eV lower. Among the states within 0.1 eV of the edge, that vertical distance falls to zero.", "HSE06 puts a band edge in another valley, so the masses may differ from these.", "The magnetic cell is twice as large as the crystal's primitive cell. That folds the bands, so the next band can be the same one, brought from another wavevector.", "The remaining notes are on the crystal's structure and ground state.", "The ground state's moments on protactinium are the spins alone, without the orbital moments that spin–orbit coupling brings. The real moments on protactinium, and their order, may be quite different, or they may vanish.", "Against the structure on which the magnetic orders were first compared, the lowest one's relaxation strains the crystal by up to 2.1% and shifts atoms by up to 0.09 Å."]}, "run_times": {"this_property": ["r²SCAN+rVV10 single point with band energies, 6 runs (24 atoms, 72 k-points, spin-polarised): from 2.4 min (bands at 38 k-points) to 9.1 min (bands at 267 k-points) on 16 vCPUs, summing to 32 min.", "BoltzTraP2, band interpolation and Boltzmann transport (24 atoms, 20 bands, 806 irreducible k-points): 25 s on 4 vCPUs (Intel Xeon).", "Together these used 8.5 vCPU-hours."]}}